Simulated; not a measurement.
{"material": "amorphous SiO₂/largely crystalline HfO₂ with an oxide layer of 50% Ce and 50% In", "family": "dipole layers between amorphous silica and largely crystalline hafnia", "design": {"dopant": "Ce", "codopant": "In", "share": 50}, "added_cations_1e14_per_cm2": {"Ce": 3.63, "In": 3.63}, "method": "Learned potentials made this structure. NEP89 quenched the two films, and PET-MAD relaxed them, and then, with every mass set to 25 u, melted the middle of the stack at 5000 K, held it at 3200 K for 4.5 ps, cooled it to 1400 K in 9 ps and then to 100 K, and relaxed it. r²SCAN at 500 eV (PAW, Γ point, dipole correction) then relaxed it for up to 12 steps, towards 0.12 eV/Å. Atoms tagged 0 stayed where the potentials put them, and those tagged 2 moved as one body. The undoped stacks' and crystalline oxides' values were calculated beforehand in the DFT code, with the same PAW files. A threshold shift is the vacuum step of a blank, which is the same stack with a layer of HfO₂, less this stack's.", "check_against_measurements": "This method missed its check: for six elements, differences between mean shifts were 0.32 V off, where 0.25 was allowed and predicting no change gives 0.44. That supports a large change's direction, and not its size. The other quantities are unchecked. No measured shift was compared for Ce. No measured shift was compared for In.", "limits": "There is no silicon channel, gate metal or fixed charge, and the layer was put at the interface by hand. The potentials have no explicit long-range electrostatics. PET-MAD's energies favour large dipoles more than r²SCAN's do, so it probably exaggerates differences between layers. The slab's free faces can set its gap. The melt's height is fixed by an assumed volume for each oxide, which the added thickness mostly repeats.", "note": "This is one small glass. Its step scatters from glass to glass by 0.6 to 1.2 V, depending on the layer, so only the mean of many is a prediction. A state's shares are as the DFT code divides it among the atoms, and another division would give other shares.", "zero_of_the_shifts": "The blank only adds HfO₂ to HfO₂, which should shift nothing, yet its vacuum step lies 0.26 ± 0.05 V from that of the stack with no layer, for an unknown cause. So the zero of these shifts is unsure by about that much, and those from the blank were mostly more negative than the measured ones.", "threshold_shift_of_all_cells_V": {"mean": -0.339, "standard_error": 0.061, "cells": 121, "mean_from_the_stack_with_no_layer": -0.083}, "r2SCAN": {"vacuum_step_hafnia_less_silica_eV": 0.391, "slab_gap_eV": 0.232, "highest_filled_state_shares": {"O": 0.95, "Si": 0.0, "Hf": 0.05, "In": 0.0, "Ce": 0.0}, "lowest_empty_state_shares": {"O": 0.03, "Si": 0.0, "Hf": 0.0, "In": 0.0, "Ce": 0.97}, "threshold_shift_V": -1.891, "largest_force_left_eV_per_angstrom": 0.059, "dopants": {"Ce": {"effective_coordination_number": 4.94, "oxygen_bond_angstrom": 2.224, "share_of_its_oxygens_on_Si": 0.36, "share_of_its_oxygens_on_Hf": 0.68}, "In": {"effective_coordination_number": 4.59, "oxygen_bond_angstrom": 2.104, "share_of_its_oxygens_on_Si": 0.67, "share_of_its_oxygens_on_Hf": 0.4}}, "Si_O_Si_bridges": 39, "oxygens_on_one_Si": 18, "O_O_bonds": 0}, "structure_from_the_learned_potentials": {"cell_angstrom": [10.5, 10.5, 29.0], "elements": "O Si O O O O Si O O O Si O O O Si O O Si O Si O Si O O O Si O Si Si O Si Si O O O O Si O O O O O Si O O O O O Si Si Si Si O O O O O O O O Si O O Si Si Si O O Si O Si O O Hf O Hf Hf Hf Hf O Hf O Hf Hf O O Hf O Hf O Hf O Hf O O Hf O O O Hf O Hf O O O O O O O O O O Hf O O O O O O O O O O O Hf Hf Hf O Hf O O Hf O O O O Hf O Hf O Hf O O O In O O In O O In Ce O O O O O O In O O Ce O Ce Ce O", "tags": "0101000010011010010001010111010000100011110111101101010110111110100100111122112212211212121122221111122122211221212221111222122111121211122221211111111111111111111111", "positions_angstrom": [[2.121, 7.28, 5.031], [6.019, 8.424, 9.716], [10.264, 1.556, 7.766], [4.955, 2.689, 16.314], [2.691, 8.242, 7.521], [8.355, 8.876, 6.586], [4.831, 10.38, 5.915], [0.05, 10.174, 5.806], [7.155, 1.099, 12.237], [6.27, 8.581, 8.154], [0.687, 0.964, 6.543], [1.156, 9.838, 10.707], [1.3, 2.139, 9.726], [10.127, 7.461, 5.402], [1.081, 8.215, 11.1], [0.096, 8.623, 7.818], [5.405, 4.219, 6.181], [5.345, 6.257, 9.854], [1.073, 3.748, 7.371], [0.381, 2.865, 8.526], [3.674, 9.359, 5.337], [9.185, 4.013, 10.796], [3.021, 3.514, 5.508], [10.409, 9.146, 14.496], [0.8, 4.905, 5.047], [6.227, 3.736, 16.482], [6.204, 4.504, 17.932], [7.089, 2.751, 12.417], [0.868, 6.426, 5.615], [5.57, 3.166, 12.765], [1.425, 3.586, 5.796], [3.498, 0.993, 8.138], [4.831, 1.484, 5.441], [4.603, 10.494, 7.507], [4.646, 0.205, 12.446], [6.742, 6.724, 6.424], [9.913, 8.779, 6.356], [4.023, 2.496, 7.74], [3.248, 0.591, 9.66], [3.199, 1.807, 14.253], [6.317, 9.701, 10.624], [10.175, 3.285, 11.88], [6.857, 8.356, 6.668], [4.862, 5.211, 10.925], [5.372, 7.554, 15.338], [9.175, 5.602, 10.995], [6.79, 7.016, 10.13], [1.055, 6.288, 7.234], [2.006, 5.876, 16.264], [9.768, 2.699, 13.352], [1.317, 7.613, 8.124], [9.338, 6.641, 12.243], [0.813, 2.128, 5.393], [10.024, 8.008, 11.599], [2.126, 0.716, 7.285], [5.437, 1.747, 10.437], [9.941, 1.098, 13.451], [6.137, 9.443, 5.672], [7.68, 3.434, 11.041], [1.352, 7.389, 9.709], [3.268, 0.642, 13.16], [9.758, 3.71, 9.309], [0.119, 3.276, 14.598], [5.452, 5.758, 6.794], [5.848, 0.53, 11.406], [3.242, 7.932, 6.003], [4.287, 6.706, 6.188], [4.536, 7.707, 9.864], [4.372, 2.923, 6.197], [5.309, 5.519, 8.401], [1.854, 0.771, 10.491], [2.558, 9.894, 13.89], [4.866, 2.152, 19.068], [9.561, 3.994, 16.276], [2.635, 3.489, 21.948], [4.385, 4.903, 22.434], [6.488, 9.29, 16.255], [9.678, 3.521, 19.87], [4.384, 10.15, 22.447], [6.139, 6.015, 22.153], [6.047, 8.616, 19.862], [9.634, 3.485, 21.952], [0.884, 4.901, 22.434], [2.817, 8.874, 19.887], [0.374, 5.763, 16.149], [2.634, 0.763, 22.151], [9.405, 8.896, 19.82], [4.384, 8.776, 23.919], [0.917, 0.684, 18.449], [7.881, 3.528, 23.906], [4.232, 1.068, 17.537], [8.172, 5.42, 16.131], [9.636, 2.234, 23.535], [2.634, 8.737, 21.964], [4.381, 3.531, 23.904], [0.886, 10.149, 22.447], [8.184, 3.128, 13.563], [7.858, 7.413, 20.066], [7.934, 2.401, 19.281], [10.324, 8.009, 16.195], [0.531, 2.152, 19.627], [7.887, 4.901, 22.437], [0.884, 6.335, 23.964], [7.729, 9.89, 20.341], [4.385, 1.092, 23.964], [6.132, 3.491, 21.95], [6.132, 8.738, 21.964], [0.923, 4.817, 20.308], [7.84, 4.736, 20.282], [0.885, 1.091, 23.965], [0.888, 3.53, 23.904], [2.834, 10.384, 18.563], [2.635, 7.482, 23.543], [4.435, 4.752, 20.291], [7.89, 6.335, 23.967], [9.634, 0.758, 22.156], [6.137, 0.763, 22.153], [1.684, 7.34, 19.384], [9.588, 4.576, 18.171], [6.287, 0.305, 17.722], [0.833, 9.823, 20.214], [9.636, 6.013, 22.149], [9.633, 8.734, 21.962], [4.385, 6.336, 23.963], [6.035, 3.512, 19.794], [7.883, 10.148, 22.449], [6.135, 2.239, 23.534], [2.952, 4.14, 12.537], [2.654, 5.656, 19.59], [6.534, 8.072, 17.922], [10.051, 1.982, 16.94], [2.636, 2.24, 23.533], [4.582, 9.922, 20.374], [2.634, 6.015, 22.148], [0.707, 9.77, 16.792], [2.648, 5.31, 17.616], [8.14, 1.187, 17.628], [7.885, 1.09, 23.969], [9.636, 7.481, 23.543], [0.885, 8.776, 23.919], [6.137, 7.484, 23.544], [4.285, 7.44, 19.707], [7.88, 8.775, 23.92], [8.3, 8.01, 15.619], [1.801, 5.74, 13.08], [6.57, 9.509, 14.118], [2.738, 5.214, 14.944], [3.614, 8.537, 15.076], [8.131, 0.052, 15.889], [2.362, 1.316, 11.927], [4.133, 3.634, 14.46], [7.917, 6.208, 18.356], [10.315, 5.95, 13.325], [2.213, 1.539, 16.869], [5.866, 4.67, 15.158], [2.045, 7.504, 15.954], [9.604, 7.746, 18.1], [7.969, 7.097, 12.968], [7.015, 6.454, 14.716], [4.515, 9.997, 16.195], [7.651, 2.91, 16.421], [0.921, 0.823, 15.294], [2.095, 7.592, 12.185], [4.037, 3.291, 10.964], [8.481, 9.636, 13.768], [9.456, 10.466, 18.546]]}, "structure_after_r2SCAN": {"cell_angstrom": [10.5, 10.5, 29.0], "elements": "O Si O O O O Si O O O Si O O O Si O O Si O Si O Si O O O Si O Si Si O Si Si O O O O Si O O O O O Si O O O O O Si Si Si Si O O O O O O O O Si O O Si Si Si O O Si O Si O O Hf O Hf Hf Hf Hf O Hf O Hf Hf O O Hf O Hf O Hf O Hf O O Hf O O O Hf O Hf O O O O O O O O O O Hf O O O O O O O O O O O Hf Hf Hf O Hf O O Hf O O O O Hf O Hf O Hf O O O In O O In O O In Ce O O O O O O In O O Ce O Ce Ce O", "tags": "0101000010011010010001010111010000100011110111101101010110111110100100111122112212211212121122221111122122211221212221111222122111121211122221211111111111111111111111", "positions_angstrom": [[2.121, 7.28, 5.031], [6.029, 8.464, 9.725], [10.264, 1.556, 7.766], [5.217, 2.984, 16.391], [2.691, 8.242, 7.521], [8.355, 8.876, 6.586], [4.831, 10.38, 5.915], [0.05, 10.174, 5.806], [7.29, 1.226, 12.138], [6.27, 8.581, 8.154], [0.687, 0.964, 6.543], [1.218, 9.883, 10.705], [1.302, 2.142, 9.732], [10.127, 7.461, 5.402], [1.132, 8.264, 11.105], [0.096, 8.623, 7.818], [5.405, 4.219, 6.181], [5.358, 6.285, 9.844], [1.073, 3.748, 7.371], [0.381, 2.865, 8.526], [3.674, 9.359, 5.337], [9.282, 4.166, 10.799], [3.021, 3.514, 5.508], [10.698, 9.421, 14.576], [0.8, 4.905, 5.047], [6.5, 4.045, 16.547], [6.483, 4.819, 17.99], [7.233, 2.866, 12.418], [0.868, 6.426, 5.615], [5.721, 3.282, 12.816], [1.425, 3.586, 5.796], [3.498, 0.993, 8.138], [4.831, 1.484, 5.441], [4.603, 10.494, 7.507], [4.794, 0.345, 12.428], [6.742, 6.724, 6.424], [9.913, 8.779, 6.356], [4.023, 2.496, 7.74], [3.292, 0.619, 9.667], [3.427, 2.035, 14.169], [6.347, 9.79, 10.561], [10.302, 3.486, 11.884], [6.857, 8.356, 6.668], [4.859, 5.233, 10.899], [5.662, 7.849, 15.526], [9.27, 5.758, 10.976], [6.797, 7.054, 10.135], [1.055, 6.288, 7.234], [2.274, 6.138, 16.365], [9.936, 2.916, 13.377], [1.317, 7.613, 8.124], [9.374, 6.793, 12.245], [0.813, 2.128, 5.393], [10.071, 8.147, 11.604], [2.126, 0.716, 7.285], [5.482, 1.882, 10.424], [10.192, 1.333, 13.494], [6.137, 9.443, 5.672], [7.781, 3.593, 11.057], [1.364, 7.416, 9.711], [3.441, 0.772, 13.187], [9.808, 3.773, 9.308], [0.286, 3.596, 14.569], [5.452, 5.758, 6.794], [5.965, 0.649, 11.353], [3.242, 7.932, 6.003], [4.287, 6.706, 6.188], [4.549, 7.742, 9.866], [4.372, 2.923, 6.197], [5.309, 5.519, 8.401], [1.913, 0.81, 10.517], [2.801, 10.061, 14.008], [5.191, 2.497, 19.146], [9.81, 4.296, 16.335], [2.965, 3.859, 22.024], [4.715, 5.273, 22.51], [6.792, 9.6, 16.348], [10.01, 3.889, 19.946], [4.715, 10.52, 22.523], [6.469, 6.385, 22.229], [6.373, 9.008, 19.947], [9.964, 3.855, 22.028], [1.215, 5.27, 22.51], [3.15, 9.21, 19.978], [0.646, 6.047, 16.163], [2.965, 1.133, 22.227], [9.725, 9.23, 19.904], [4.714, 9.146, 23.995], [1.227, 1.0, 18.518], [8.211, 3.898, 23.982], [4.55, 1.376, 17.658], [8.415, 5.698, 16.203], [9.966, 2.604, 23.612], [2.964, 9.107, 22.04], [4.711, 3.901, 23.98], [1.216, 10.519, 22.523], [8.324, 3.215, 13.566], [8.184, 7.767, 20.152], [8.26, 2.75, 19.334], [10.621, 8.313, 16.285], [0.837, 2.515, 19.629], [8.217, 5.271, 22.513], [1.214, 6.705, 24.04], [8.07, 10.259, 20.408], [4.716, 1.462, 24.04], [6.462, 3.861, 22.026], [6.462, 9.108, 22.04], [1.226, 5.175, 20.374], [8.162, 5.1, 20.329], [1.216, 1.461, 24.042], [1.218, 3.899, 23.98], [3.146, 10.711, 18.626], [2.965, 7.852, 23.619], [4.771, 5.106, 20.354], [8.22, 6.705, 24.043], [9.965, 1.128, 22.232], [6.467, 1.133, 22.229], [2.038, 7.674, 19.437], [9.889, 4.891, 18.211], [6.597, 0.616, 17.826], [1.16, 10.17, 20.272], [9.966, 6.383, 22.225], [9.963, 9.104, 22.038], [4.715, 6.706, 24.039], [6.352, 3.861, 19.881], [8.214, 10.518, 22.525], [6.465, 2.609, 23.61], [3.014, 4.313, 12.64], [2.968, 5.98, 19.686], [6.875, 8.402, 18.014], [10.34, 2.274, 16.935], [2.966, 2.609, 23.609], [4.907, 10.3, 20.433], [2.964, 6.385, 22.224], [1.016, 10.07, 16.859], [2.895, 5.555, 17.712], [8.441, 1.506, 17.724], [8.215, 1.46, 24.045], [9.967, 7.851, 23.619], [1.215, 9.146, 23.995], [6.467, 7.854, 23.621], [4.64, 7.806, 19.792], [8.21, 9.145, 23.996], [8.589, 8.277, 15.662], [1.813, 5.878, 13.273], [6.819, 9.789, 14.208], [2.968, 5.45, 15.025], [3.903, 8.823, 15.267], [8.439, 0.327, 15.97], [2.451, 1.35, 11.95], [4.368, 3.845, 14.583], [8.21, 6.541, 18.441], [10.321, 6.116, 13.363], [2.519, 1.835, 16.883], [6.114, 4.931, 15.192], [2.34, 7.768, 16.109], [9.92, 8.065, 18.172], [8.012, 7.271, 12.954], [7.253, 6.741, 14.816], [4.827, 10.336, 16.273], [7.912, 3.198, 16.487], [1.173, 1.103, 15.361], [2.124, 7.636, 12.194], [4.078, 3.332, 11.201], [8.742, 9.877, 13.844], [9.778, 10.786, 18.605]]}, "run_times": ["melt and quench of 2 cells with the learned potential PET-MAD, 64 runs (166 atoms): 2,064 to 6,425 s each on 4 vCPUs (AMD EPYC, Intel Xeon).", "r²SCAN relaxation, 127 runs (166 atoms): 439 to 4,465 s each on 16 vCPUs (AMD EPYC, Intel Xeon).", "HSE06 single point, 4 runs (166 atoms): 802 to 1,595 s each on 16 vCPUs (AMD EPYC, Intel Xeon).", "r²SCAN relaxation, with no result as it passed its time limit: 21,604 s on 16 vCPUs (AMD EPYC)."]}